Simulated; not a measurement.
{"formula": "WFe22B6", "space_group": "F-43m", "property": "magnetic ground state among collinear orders", "method": {"name": "r²SCAN", "program": "dft", "known_error": "On metals of V to Ni other than oxides and halides in our tests, it told rightly whether a magnet has a net moment or is an antiferromagnet in 82 of 96, made strong magnets' net moments 14% too large on average, and gave moments to 13 of 22 that have no magnetic order. Its competing phases and elements may have used any of our builds. Put on one zero, their energies agreed within 0.13 meV per atom in nine of ten, but about one magnetic run in fifty ended in another state."}, "notes": ["The moments are spins alone, and a site's is that within a sphere whose radius is about 0.4 of its atom's shortest bond.", "A label such as Fe1 counts that element's sites, in the structure's order.", "The values with spin–orbit coupling rest on a further run, with no atom moved and the spins started along c. All the others leave it out.", "Moments that are too large can reverse the polarisation's sign, as they do in iron.", "r²SCAN puts the magnetic metals Cr, Fe and Co too low in energy beside many of their compounds, so one that has been made can seem unstable, most of all where that element is among its competing phases.", "In our tests r²SCAN made most magnetic metals' net moments too large, a few by over half. A weak moment can be several times too large, and even a large one may not be real."], "caution": "Some of these results are doubtful; see the notes after them.", "structure": {"cell": {"a": 10.663}, "sites": [["W", "4a", 0, 0, 0], ["Fe", "4b", 0.5, 0.5, 0.5], ["Fe", "4c", 0.25, 0.25, 0.25], ["Fe", "16e", 0.6343, 0.6343, 0.6343], ["Fe", "16e", 0.8686, 0.8686, 0.8686], ["Fe", "48h", 0.078, 0.078, 0.2506], ["B", "24g", 0.5254, 0.25, 0.25]], "relaxed_in": "r²SCAN", "starting_structure": "a calculated one from the Materials Project"}, "values": {"magnetic_order": "ferrimagnetic", "kind_of_order_is_decided_in_this_method": true, "net_moment_μB_per_formula_unit": 52.06, "magnetisation_T": 2.0, "site_moments_μB": {"W": -0.61, "Fe1": 3.13, "Fe2": 3.05, "Fe3": 2.4, "Fe4": 2.02, "Fe5": 2.61, "B": -0.21}, "spin_polarisation_at_fermi_level_percent": -31, "with_spin_orbit": {"sizes_of_spin_moments_μB": {"W": 0.6, "Fe": {"from": 1.96, "to": 3.12}, "B": 0.21}, "net_spin_moment_μB_per_formula_unit": 51.13}, "without_it_on_the_same_k_points": {"sizes_of_spin_moments_μB": {"W": 0.61, "Fe": {"from": 1.97, "to": 3.12}, "B": 0.21}, "net_spin_moment_μB_per_formula_unit": 51.17}, "list_of_orders": [{"order": "parallel spins on Fe1, Fe2, Fe3, Fe4 and Fe5 with W opposed", "energy_meV_per_magnetic_atom": 0}, {"order": "spins opposed in none of the Fe5–Fe5 pairs at 2.35 Å, none of the Fe1–Fe3 pairs at 2.48 Å, none of the Fe3–Fe4 pairs at 2.50 Å, all of the Fe2–Fe5 pairs at 2.59 Å and none of the Fe4–Fe5 pairs at 2.63 Å", "energy_meV_per_magnetic_atom": 52}, {"order": "spins opposed in none of the Fe5–Fe5 pairs at 2.35 Å, all of the Fe1–Fe3 pairs at 2.48 Å, none of the Fe3–Fe4 pairs at 2.50 Å, none of the Fe2–Fe5 pairs at 2.59 Å and none of the Fe4–Fe5 pairs at 2.63 Å", "energy_meV_per_magnetic_atom": 53}, {"order": "spins opposed in all of the Fe5–Fe5 pairs at 2.35 Å, half of the Fe1–Fe3 pairs at 2.48 Å, 1/3 of the Fe3–Fe4 pairs at 2.50 Å, half of the Fe2–Fe5 pairs at 2.59 Å and half of the Fe4–Fe5 pairs at 2.63 Å", "energy_meV_per_magnetic_atom": 287}]}, "ground_state": {"method": "r²SCAN", "program": "dft", "energy_above_hull_meV_per_atom": 43}, "notes_on_the_results": {"notes": ["By their coarse meshes of k-points, the list's energies can be several meV off.", "The polarisation is averaged over about 0.1 eV, and is negative since it favours the minority spin.", "This is the lowest state found from 26 collinear starts. The list's distances and energies, per Fe, are from rougher runs with fewer k-points, on the structure relaxed from parallel spins. With the two compared states relaxed and with the full k-points, the best other state whose large spins aren't parallel lies 49 meV per Fe higher. The list leaves out further states, from +93 up."]}}